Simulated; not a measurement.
{"material": "amorphous SiO₂/largely crystalline HfO₂ with an oxide layer of 75% Zr and 25% Gd", "family": "dipole layers between amorphous silica and largely crystalline hafnia", "design": {"dopant": "Gd", "codopant": "Zr", "share": 75}, "added_cations_1e14_per_cm2": {"Gd": 1.81, "Zr": 5.44}, "method": "Learned potentials made this structure. NEP89 quenched the two films, and PET-MAD relaxed them, and then, with every mass set to 25 u, melted the middle of the stack at 5000 K, held it at 3200 K for 4.5 ps, cooled it to 1400 K in 9 ps and then to 100 K, and relaxed it. r²SCAN in VASP at 420 eV (PAW, Γ point, dipole correction) then relaxed it for up to 12 steps, towards 0.12 eV/Å. Atoms tagged 0 stayed where the potentials put them, and those tagged 2 moved as one body. A threshold shift is the vacuum step of a blank, which is the same stack with a layer of HfO₂, less this stack's. The learned potential is poor for open 4f shells, so it melted Y in place of Gd, and only the DFT relaxation tells the two apart. There Gd is trivalent, with its 4f electrons held in the core, so their levels are left out of the gap. Our DFT code has no PAW file of Eu, Gd or Yb with 4f in the core, so VASP calculated these cells. The undoped ones are our DFT code's.", "check_against_measurements": "This method missed its check: for six elements, differences between mean shifts were 0.32 V off, where 0.25 was allowed and predicting no change gives 0.44. That supports a large change's direction, and not its size. The other quantities are unchecked. Measured with Gd alone, in other stacks: about −0.35 V from a cap of unknown dose, though +0.11 V without the gate's silicon overlayer (Caraveo-Frescas et al., Applied Physics Letters, 2012). No measured shift was compared for Zr.", "limits": "There is no silicon channel, gate metal or fixed charge, and the layer was put at the interface by hand. The potentials have no explicit long-range electrostatics. PET-MAD's energies favour large dipoles more than r²SCAN's do, so it probably exaggerates differences between layers. The slab's free faces can set its gap. The melt's height is fixed by an assumed volume for each oxide, which the added thickness mostly repeats.", "note": "This is one small glass. Its step scatters from glass to glass by 0.6 to 1.2 V, depending on the layer, so only the mean of many is a prediction. A state's shares are of its weight inside VASP's PAW spheres, and another division would give other shares.", "zero_of_the_shifts": "The blank only adds HfO₂ to HfO₂, which should shift nothing, yet its vacuum step lies 0.26 ± 0.05 V from that of the stack with no layer, for an unknown cause. So the zero of these shifts is unsure by about that much, and those from the blank were mostly more negative than the measured ones. This layer's mean shift is negative from the blank and positive from the stack with no layer, so the calculation doesn't show which way it moves a threshold.", "threshold_shift_of_all_cells_V": {"mean": -0.094, "standard_error": 0.072, "cells": 128, "mean_from_the_stack_with_no_layer": 0.171}, "r2SCAN": {"vacuum_step_hafnia_less_silica_eV": -1.974, "slab_gap_eV": 4.229, "highest_filled_state_shares": {"Si": 0.0, "O": 0.94, "Hf": 0.0, "Zr": 0.02, "Gd": 0.03}, "lowest_empty_state_shares": {"Si": 0.0, "O": 0.13, "Hf": 0.74, "Zr": 0.12, "Gd": 0.0}, "threshold_shift_V": 0.28, "largest_force_left_eV_per_angstrom": 0.092, "dopants": {"Gd": {"effective_coordination_number": 5.07, "oxygen_bond_angstrom": 2.294, "share_of_its_oxygens_on_Si": 0.44, "share_of_its_oxygens_on_Hf": 0.33}, "Zr": {"effective_coordination_number": 4.73, "oxygen_bond_angstrom": 2.057, "share_of_its_oxygens_on_Si": 0.36, "share_of_its_oxygens_on_Hf": 0.41}}, "Si_O_Si_bridges": 43, "oxygens_on_one_Si": 10, "O_O_bonds": 0}, "structure_from_the_learned_potentials": {"cell_angstrom": [10.5, 10.5, 29.0], "elements": "Si O O O O O Si O O O O O Si Si O Si O O O Si O O O Si O Si Si Si O O Si Si O Si Si Si O O O Si Si O Si O O Si O O O O O Si O Si O O O O Si O Si O Si O O O O O O O O O O O O O O O Hf Hf O O O O O Hf Hf Hf Hf O O O O O O O Hf O Hf Hf O Hf O Hf Hf O O O O O Hf O O O O O O Hf O O O Hf O O Hf Hf O Hf O O Hf O Hf Hf O Hf O O O O O O Hf Hf Zr O O Gd O O Zr O O Zr O Gd Zr O O Zr O O Zr O O O O", "tags": "11011111001111111000010010000111011000100000100000101010101000101110011111122212122121211121221121222221222111211212211212111112221221221112221111111111111111111111111", "positions_angstrom": [[9.773, 1.377, 11.497], [2.625, 3.312, 12.212], [5.498, 1.942, 7.692], [5.016, 8.666, 11.989], [9.475, 10.304, 11.573], [3.61, 7.548, 10.047], [2.49, 6.618, 9.372], [2.236, 1.488, 14.321], [8.62, 5.064, 6.593], [3.021, 6.167, 7.899], [3.035, 0.809, 11.977], [6.195, 3.507, 11.818], [4.776, 8.598, 10.387], [6.815, 2.107, 12.292], [1.857, 5.608, 12.998], [9.044, 8.894, 12.2], [4.368, 5.318, 12.14], [2.45, 4.68, 5.69], [6.457, 4.384, 7.921], [3.416, 8.642, 6.154], [3.221, 0.674, 7.332], [8.149, 5.919, 9.199], [1.993, 8.897, 6.949], [6.089, 3.212, 6.87], [7.96, 1.956, 16.323], [8.752, 9.887, 7.215], [2.376, 6.126, 6.384], [6.188, 8.374, 7.704], [5.011, 3.895, 5.867], [3.915, 1.992, 9.825], [2.82, 4.902, 11.921], [4.281, 0.877, 10.945], [9.232, 0.253, 5.915], [5.918, 4.96, 12.448], [8.236, 6.323, 10.767], [0.744, 7.982, 7.476], [3.233, 3.182, 7.685], [9.786, 8.64, 7.387], [1.12, 7.475, 9.016], [7.53, 5.58, 7.708], [8.826, 3.444, 6.494], [0.48, 1.343, 7.533], [0.002, 1.269, 5.973], [3.533, 9.895, 5.123], [2.31, 5.38, 10.422], [3.462, 3.5, 6.086], [7.404, 2.807, 6.022], [4.726, 8.61, 7.087], [8.807, 0.345, 8.534], [3.287, 2.171, 5.179], [8.511, 7.927, 11.013], [3.953, 1.818, 8.234], [0.464, 1.776, 12.525], [2.821, 0.724, 5.726], [5.008, 2.364, 15.746], [9.991, 2.781, 5.566], [5.736, 1.046, 11.659], [9.069, 2.975, 8.036], [4.469, 8.745, 13.567], [6.768, 6.92, 7.286], [9.789, 1.638, 8.593], [0.836, 6.633, 6.546], [2.088, 1.883, 12.744], [7.237, 9.408, 7.041], [4.258, 10.077, 9.997], [10.366, 1.823, 10.064], [9.529, 5.606, 11.439], [3.229, 7.18, 5.472], [1.272, 0.677, 5.212], [6.887, 6.013, 11.657], [7.032, 1.95, 13.895], [6.033, 8.367, 9.347], [0.956, 5.143, 19.767], [8.904, 5.373, 20.228], [8.909, 1.852, 20.201], [10.084, 5.357, 23.828], [2.027, 5.363, 23.867], [7.595, 3.615, 22.059], [2.361, 1.738, 18.692], [0.879, 0.107, 23.448], [1.447, 10.27, 18.872], [10.122, 3.606, 21.87], [2.029, 8.856, 23.867], [6.291, 4.867, 14.037], [4.829, 5.369, 23.809], [10.258, 0.283, 19.76], [3.46, 8.862, 22.332], [10.279, 3.486, 19.758], [2.502, 5.574, 18.504], [3.772, 8.92, 20.068], [4.83, 1.868, 23.81], [1.422, 7.492, 18.798], [10.121, 7.109, 21.871], [4.87, 7.114, 21.85], [8.858, 3.652, 18.335], [3.326, 3.641, 18.497], [8.712, 5.364, 22.355], [0.616, 7.213, 15.221], [8.712, 1.865, 22.354], [0.88, 7.109, 23.449], [7.598, 7.116, 22.059], [6.12, 0.117, 23.442], [4.829, 8.866, 23.806], [2.764, 8.886, 18.191], [0.881, 3.608, 23.449], [2.341, 0.109, 22.049], [4.869, 3.612, 21.854], [1.039, 1.938, 20.297], [3.89, 0.261, 18.032], [3.742, 5.48, 20.233], [6.122, 3.616, 23.442], [7.678, 5.19, 16.313], [3.907, 7.103, 18.117], [7.269, 5.366, 23.872], [6.24, 1.93, 19.87], [2.344, 3.612, 22.052], [10.085, 8.865, 23.826], [7.672, 9.003, 18.301], [6.495, 0.137, 18.065], [2.031, 1.858, 23.867], [6.726, 7.143, 18.28], [6.122, 7.116, 23.439], [7.718, 8.76, 16.287], [0.357, 2.207, 18.024], [5.214, 7.137, 19.733], [7.604, 5.271, 18.394], [2.452, 9.454, 16.239], [3.461, 1.861, 22.335], [7.272, 1.868, 23.877], [7.594, 0.118, 22.06], [4.991, 3.605, 19.693], [7.269, 8.868, 23.873], [3.46, 5.364, 22.334], [5.174, 0.148, 19.706], [2.341, 7.112, 22.047], [8.712, 8.867, 22.353], [9.268, 8.776, 19.977], [9.366, 6.517, 17.923], [6.329, 8.941, 19.949], [4.868, 0.115, 21.853], [10.089, 1.858, 23.823], [10.12, 0.105, 21.868], [10.236, 6.899, 19.722], [7.693, 1.89, 18.391], [1.212, 8.982, 14.692], [6.308, 3.571, 17.897], [8.044, 8.974, 13.47], [7.172, 7.014, 14.877], [10.286, 3.657, 15.365], [9.116, 5.994, 14.305], [10.1, 5.552, 16.146], [8.327, 2.056, 11.688], [2.352, 1.871, 16.675], [6.7, 3.379, 15.56], [10.275, 0.13, 15.168], [8.004, 0.05, 15.069], [0.032, 6.306, 12.996], [2.822, 8.7, 13.582], [5.226, 7.571, 14.34], [3.818, 0.831, 15.693], [8.987, 0.16, 18.216], [1.356, 5.187, 16.974], [0.48, 1.96, 15.951], [10.492, 8.323, 12.796], [6.18, 5.27, 19.877], [4.827, 10.159, 14.373], [3.769, 1.774, 20.221]]}, "structure_after_r2SCAN": {"cell_angstrom": [10.5, 10.5, 29.0], "elements": "Si O O O O O Si O O O O O Si Si O Si O O O Si O O O Si O Si Si Si O O Si Si O Si Si Si O O O Si Si O Si O O Si O O O O O Si O Si O O O O Si O Si O Si O O O O O O O O O O O O O O O Hf Hf O O O O O Hf Hf Hf Hf O O O O O O O Hf O Hf Hf O Hf O Hf Hf O O O O O Hf O O O O O O Hf O O O Hf O O Hf Hf O Hf O O Hf O Hf Hf O Hf O O O O O O Hf Hf Zr O O Gd O O Zr O O Zr O Gd Zr O O Zr O O Zr O O O O", "tags": "11011111001111111000010010000111011000100000100000101010101000101110011111122212122121211121221121222221222111211212211212111112221221221112221111111111111111111111111", "positions_angstrom": [[9.766, 1.388, 11.467], [2.628, 3.285, 12.137], [5.498, 1.942, 7.692], [5.032, 8.653, 11.948], [9.4, 10.333, 11.574], [3.605, 7.535, 10.041], [2.476, 6.622, 9.361], [2.234, 1.467, 14.241], [8.62, 5.064, 6.593], [3.021, 6.167, 7.899], [3.038, 0.778, 11.922], [6.181, 3.501, 11.673], [4.774, 8.583, 10.352], [6.816, 2.116, 12.176], [1.906, 5.568, 12.997], [9.032, 8.875, 12.12], [4.368, 5.307, 12.02], [2.45, 4.68, 5.69], [6.457, 4.384, 7.921], [3.416, 8.642, 6.154], [3.221, 0.674, 7.332], [8.161, 5.904, 9.174], [1.993, 8.897, 6.949], [6.089, 3.212, 6.87], [7.972, 1.944, 16.178], [8.752, 9.887, 7.215], [2.376, 6.126, 6.384], [6.188, 8.374, 7.704], [5.011, 3.895, 5.867], [3.921, 1.995, 9.82], [2.819, 4.879, 11.866], [4.29, 0.855, 10.9], [9.232, 0.253, 5.915], [5.908, 4.94, 12.334], [8.253, 6.331, 10.719], [0.744, 7.982, 7.476], [3.233, 3.182, 7.685], [9.786, 8.64, 7.387], [1.113, 7.486, 9.018], [7.53, 5.58, 7.708], [8.826, 3.444, 6.494], [0.48, 1.343, 7.533], [0.002, 1.269, 5.973], [3.533, 9.895, 5.123], [2.258, 5.383, 10.402], [3.462, 3.5, 6.086], [7.404, 2.807, 6.022], [4.726, 8.61, 7.087], [8.807, 0.345, 8.534], [3.287, 2.171, 5.179], [8.504, 7.94, 10.912], [3.953, 1.818, 8.234], [0.463, 1.755, 12.496], [2.821, 0.724, 5.726], [5.008, 2.296, 15.659], [9.991, 2.781, 5.566], [5.758, 1.019, 11.586], [9.069, 2.975, 8.036], [4.433, 8.689, 13.498], [6.768, 6.92, 7.286], [9.789, 1.638, 8.593], [0.836, 6.633, 6.546], [2.091, 1.861, 12.671], [7.237, 9.408, 7.041], [4.264, 10.061, 9.948], [10.396, 1.807, 10.05], [9.561, 5.628, 11.362], [3.229, 7.18, 5.472], [1.272, 0.677, 5.212], [6.911, 6.019, 11.628], [7.004, 1.955, 13.779], [6.042, 8.351, 9.342], [0.944, 5.094, 19.549], [8.902, 5.332, 20.026], [8.908, 1.811, 19.992], [10.086, 5.308, 23.599], [2.029, 5.314, 23.638], [7.597, 3.566, 21.83], [2.35, 1.674, 18.543], [0.881, 0.059, 23.219], [1.466, 10.208, 18.739], [10.124, 3.558, 21.641], [2.03, 8.808, 23.638], [6.247, 4.81, 13.926], [4.831, 5.32, 23.58], [10.258, 0.255, 19.535], [3.462, 8.813, 22.104], [10.281, 3.439, 19.555], [2.492, 5.514, 18.294], [3.774, 8.864, 19.869], [4.832, 1.82, 23.582], [1.419, 7.436, 18.597], [10.123, 7.06, 21.642], [4.872, 7.065, 21.621], [8.86, 3.616, 18.147], [3.311, 3.586, 18.328], [8.714, 5.316, 22.126], [0.581, 7.162, 15.083], [8.714, 1.816, 22.126], [0.882, 7.061, 23.22], [7.599, 7.068, 21.83], [6.122, 0.068, 23.213], [4.831, 8.817, 23.578], [2.757, 8.821, 18.026], [0.883, 3.56, 23.22], [2.343, 0.06, 21.82], [4.871, 3.563, 21.625], [1.037, 1.9, 20.121], [3.891, 0.198, 17.852], [3.732, 5.443, 20.014], [6.124, 3.567, 23.213], [7.692, 5.134, 16.172], [3.896, 7.049, 17.916], [7.271, 5.318, 23.643], [6.233, 1.88, 19.673], [2.346, 3.563, 21.823], [10.086, 8.816, 23.598], [7.672, 8.946, 18.158], [6.504, 0.096, 17.876], [2.033, 1.809, 23.638], [6.722, 7.086, 18.122], [6.124, 7.068, 23.21], [7.692, 8.691, 16.168], [0.312, 2.09, 17.888], [5.197, 7.079, 19.524], [7.602, 5.229, 18.245], [2.415, 9.406, 16.109], [3.463, 1.813, 22.106], [7.274, 1.819, 23.648], [7.595, 0.069, 21.832], [4.992, 3.556, 19.484], [7.271, 8.819, 23.644], [3.462, 5.315, 22.106], [5.181, 0.103, 19.501], [2.343, 7.063, 21.819], [8.713, 8.819, 22.124], [9.262, 8.727, 19.768], [9.346, 6.485, 17.754], [6.314, 8.895, 19.75], [4.87, 0.066, 21.625], [10.091, 1.81, 23.594], [10.122, 0.056, 21.639], [10.245, 6.846, 19.513], [7.697, 1.844, 18.216], [1.173, 8.939, 14.574], [6.31, 3.537, 17.744], [8.02, 8.886, 13.384], [7.149, 6.969, 14.739], [10.243, 3.58, 15.209], [9.121, 5.913, 14.15], [10.054, 5.464, 15.987], [8.339, 2.115, 11.605], [2.321, 1.818, 16.559], [6.679, 3.342, 15.425], [10.252, 0.072, 15.025], [7.945, 0.002, 14.976], [0.086, 6.283, 12.907], [2.79, 8.666, 13.461], [5.142, 7.489, 14.274], [3.809, 0.777, 15.614], [8.97, 0.106, 18.013], [1.333, 5.115, 16.798], [0.459, 1.891, 15.79], [10.488, 8.306, 12.68], [6.162, 5.22, 19.698], [4.828, 10.089, 14.314], [3.779, 1.718, 20.018]]}, "run_times": ["melt and quench of 2 cells with the learned potential PET-MAD, 64 runs (167 atoms): 2,199 to 8,080 s each on 4 vCPUs (AMD EPYC, Intel Xeon).", "r²SCAN relaxation in VASP, 128 runs (167 atoms): 835 to 5,429 s each on 16 vCPUs (AMD EPYC, Intel Xeon).", "HSE06 single point in VASP, 4 runs (167 atoms): 1,705 to 3,071 s each on 16 vCPUs (AMD EPYC, Intel Xeon)."]}